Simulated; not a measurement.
{"formula": "RhGaAl", "space_group": "I4mm", "property": "plasma frequency and Fermi velocity", "method": {"name": "r²SCAN", "program": "The DFT code and BoltzTraP2 26.3.1", "known_error": "In our tests on 28 metals, its plasma frequencies missed the measured ones by 13% in the median and were mostly too high, most of all in the magnets Fe and FeSn, at 1.7 and 2.6 times the measured."}, "notes": ["BoltzTraP2 interpolated the bands from 399 irreducible k-points. The sums over the Fermi surface are at 300 K, without spin–orbit coupling. The plasma frequency is Drude's, unscreened. All electrons are taken to have one mean free path λ, which isn't calculated. Correlations that make electrons heavier are left out."], "values": {"plasma_frequency_eV": 4.81, "rms_fermi_velocity_1e5_m_per_s": 6.64, "resistivity_times_mean_free_path_1e-16_ohm_m2": 14.3, "lowest_plasma_frequency_eV": 4.35, "highest_plasma_frequency_eV": 5.03, "resistivity_times_mean_free_path_along_best_axis_1e-16_ohm_m2": 13.4, "resistivity_times_mean_free_path_along_worst_axis_1e-16_ohm_m2": 16.5}, "structure": {"cell": {"a": 3.208, "c": 8.157}, "sites": [["Rh", "2a", 0, 0, 0], ["Ga", "2a", 0, 0, 0.3352], ["Al", "2a", 0, 0, 0.659]], "relaxed_in": "r²SCAN", "starting_structure": "a calculated one from the Alexandria database"}, "ground_state": {"method": "r²SCAN", "program": "dft", "energy_above_hull_meV_per_atom": 87, "magnetic_order": "none"}, "notes_on_the_results": {"notes": ["The plasma frequency is 5.03 eV in the ab plane and 4.35 along c, with a root mean square of 4.81. On their own k-mesh, these sums have 0.28 states per eV and atom at the Fermi level.", "The resistivity times λ is 13.4 × 10⁻¹⁶ Ω m² in the ab plane and 16.5 along c, with a harmonic mean of 14.3."]}, "run_times": {"this_property": ["r²SCAN single point with band energies, 3 runs (3 atoms, 1,125 k-points): from 6 s (bands at 320 k-points) to 18 s (bands at 399 k-points) on 4 vCPUs, summing to 38 s.", "BoltzTraP2, band interpolation and Boltzmann transport, 2 runs (3 atoms, 2 bands): 9 s (153 irreducible k-points) and 9 s (399 irreducible k-points) on 4 vCPUs (AMD EPYC).", "Together these used 3.7 vCPU-minutes."]}}